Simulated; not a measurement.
{"formula": "In3AlTe4", "space_group": "Pmn2_1", "property": "orbital make-up of the electronic states", "method": {"name": "r²SCAN+rVV10, with Löwdin's projections of the states", "program": "our DFT code", "known_error": "In our tests on 61 crystals, our DFT code and VASP agreed within 0.05 eV on a centre and 1 point on a share nine times in ten, but another choice of orbitals often changes a share by 10 to 60% of itself, and typically moves a centre by 0.1 eV, or by 0.3 for an early metal's d and 0.7 for a metal's p."}, "notes": ["Our DFT code projects the states on free atoms' orbitals, made orthogonal by Löwdin's method, and our own script averages over energy, so counts and shares are approximate.", "A shell's centre is the mean energy of the middle 80% of its filled states, over all its element's atoms, and its marks are the means around their 10% and 90% points. Its count includes its share of the bonds, so a formally empty shell has one too.", "Energies are from the Fermi level, and states are counted down to −17 eV. A shell may have gaps between its marks, so its centre is a mean and needn't be a level. Weight in a distant band can pull a mark far out, and the centre too.", "Densities of states are of both spins, and are converged to about 5%, except beside narrow peaks and in dips. Those at the Fermi level are averaged over about 0.1 eV, so beside a steep edge they take in its tail.", "The rest of the states lies in shells that aren't named, such as most elements' outer s, or in no orbital, as between the atoms.", "These states are calculated without spin–orbit coupling, which would split In 5p and Te 5p."], "values": {"filled_shells": {"In 5s": {"electrons_per_atom": 1.6, "centre_eV": -4.28, "lower_mark_eV": -7.5, "upper_mark_eV": -0.5}, "In 5p": {"electrons_per_atom": 1.4, "centre_eV": null, "lower_mark_eV": null, "upper_mark_eV": -1.1}, "Al 3p": {"electrons_per_atom": 1.8, "centre_eV": null, "lower_mark_eV": null, "upper_mark_eV": -1.8}, "Te 5s": {"electrons_per_atom": 1.7, "centre_eV": -11.58, "lower_mark_eV": -12.3, "upper_mark_eV": -7.9}, "Te 5p": {"electrons_per_atom": 4.3, "centre_eV": -3.11, "lower_mark_eV": -5.9, "upper_mark_eV": -1.3}}, "states_at_the_fermi_level_per_eV_per_atom": 0.25, "mean_states_per_eV_per_atom_in_ranges_from_the_fermi_level": {"−1.5 to 0 eV": 0.31, "−0.3 to 0 eV": 0.31, "0 to 0.3 eV": 0.18, "0 to 1.5 eV": 0.23}, "shares_at_the_fermi_level_percent": {"Te 5p": 39, "In 5s": 33, "In 5p": 16, "Al 3p": 4, "Te 5s": 3, "the rest": 4}, "states_at_the_fermi_level_per_eV_per_atom_of_its_element": {"In 5s": 0.22, "In 5p": 0.11, "Al 3p": 0.08, "Te 5s": 0.016, "Te 5p": 0.2}}, "structure": {"cell": {"a": 11.53, "b": 6.753, "c": 6.721}, "sites": [["In", "2a", 0, 0.2475, 0], ["In", "4b", 0.2498, 0.2788, 0.4694], ["Al", "2a", 0, 0.8214, 0.4313], ["Te", "2a", 0, 0.2017, 0.5179], ["Te", "2a", 0, 0.7712, 0.0416], ["Te", "4b", 0.2153, 0.7179, 0.5252]], "relaxed_in": "r²SCAN+rVV10", "starting_structure": "a calculated one from the Alexandria database"}, "ground_state": {"method": "r²SCAN+rVV10", "program": "our DFT code", "energy_above_hull_meV_per_atom": 111, "magnetic_order": "none"}, "notes_on_the_results": {"notes": ["Part of In 5p lies far down, among the s bands, which pull its lower mark down to −11.7 eV, and can pull its centre too, which comes out at −4.37 eV, so neither is given as a value.", "Part of Al 3p lies far down, among the s bands, which pull its lower mark down to −11.7 eV, and can pull its centre too, which comes out at −5.38 eV, so neither is given as a value.", "Within 1.5 eV of the Fermi level the density of states, per eV and atom and averaged over about 0.1 eV, is highest (0.51) at −0.50 eV. It stays above half of that from −0.93 to −0.03 eV. Within 1.5 eV of the Fermi level it is lowest (0.16) at +0.15 eV."]}, "run_times": {"this_property": ["Our DFT code, r²SCAN+rVV10 single point with density of states (16 atoms, 108 k-points, 600-point k-mesh for the density of states): 2.1 min on 16 vCPUs (AMD EPYC)."]}}